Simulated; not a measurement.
{"material": "amorphous As₃₁Te₆₉", "nominal_atomic_percent": {"As": 31.0, "Te": 69.0}, "how_its_cells_were_made": "A learned potential (a NEP) cooled 6 melts of about 100 atoms (starting temperature 1200 K) at 0.7 K/ps, under 0.3 GPa, and another, PET-MAD, annealed them. VASP, in r²SCAN+rVV10 without spin, then relaxed each glass's atoms and volume at 0 K. The melts were cooled under a load, which was chosen to bring six trial glasses near their measured densities. So fast a quench leaves more disorder than a real glass has, and the composition may really crystallise or unmix.", "cell": "Number 6 of 6. One cell's values scatter about the glass's.", "atoms_in_the_cell": {"As": 32, "Te": 71}, "structure": {"method": "A learned potential's quench, last relaxed in r²SCAN+rVV10 by our DFT code.", "cubic_cell_side_angstrom": 15.054, "positions_angstrom": {"As": [[11.51, 2.37, 13.95], [14.48, 0.96, 11.31], [11.38, 13.23, 5.58], [8.17, 4.08, 12.1], [10.99, 7.96, 0.77], [1.69, 4.59, 0.65], [9.9, 8.23, 3.0], [3.59, 5.92, 1.48], [3.03, 2.45, 0.99], [6.7, 12.88, 11.47], [13.9, 0.48, 5.06], [0.02, 7.32, 6.23], [2.6, 5.79, 3.83], [4.52, 7.58, 6.03], [2.36, 2.74, 12.67], [14.24, 9.81, 13.59], [0.68, 4.43, 2.96], [14.66, 14.04, 8.25], [6.87, 7.22, 5.24], [9.9, 6.85, 7.14], [9.27, 6.29, 0.04], [13.3, 13.26, 4.03], [14.94, 3.22, 12.26], [7.15, 9.68, 5.17], [11.68, 0.63, 6.12], [6.45, 4.84, 8.19], [5.57, 5.87, 14.01], [3.2, 4.14, 10.78], [9.05, 14.21, 0.77], [5.08, 0.12, 9.03], [6.93, 6.24, 11.96], [5.02, 10.0, 6.46]], "Te": [[13.47, 14.94, 13.49], [5.32, 14.87, 6.38], [2.0, 11.88, 14.35], [0.05, 1.19, 0.3], [8.71, 13.93, 8.82], [9.95, 13.36, 13.46], [13.27, 7.09, 1.79], [6.64, 6.9, 2.63], [12.07, 1.75, 3.63], [5.71, 3.35, 10.32], [10.33, 10.71, 14.38], [5.74, 11.61, 13.58], [1.2, 11.23, 5.47], [0.18, 12.4, 10.25], [13.11, 11.0, 0.63], [6.79, 0.36, 12.35], [8.71, 14.91, 3.66], [10.59, 10.71, 3.57], [1.94, 13.44, 7.12], [12.79, 3.7, 5.94], [0.42, 2.99, 6.18], [8.97, 4.83, 2.88], [12.02, 7.12, 8.61], [2.61, 9.96, 11.22], [3.3, 6.03, 12.61], [1.58, 1.98, 3.15], [9.43, 0.85, 11.28], [0.76, 11.29, 1.65], [12.09, 14.32, 1.99], [8.58, 11.08, 1.49], [12.85, 12.27, 11.61], [14.69, 7.23, 14.42], [9.44, 4.14, 5.49], [5.26, 9.26, 12.12], [5.38, 2.58, 2.27], [14.9, 4.29, 9.83], [3.88, 2.68, 6.6], [2.76, 8.34, 0.99], [6.73, 3.52, 14.29], [12.82, 9.5, 5.47], [9.56, 1.79, 0.61], [12.29, 1.24, 9.81], [13.11, 3.36, 0.72], [11.7, 9.95, 10.21], [4.64, 12.72, 9.82], [12.98, 12.2, 7.39], [7.34, 12.8, 6.58], [12.13, 4.16, 9.73], [6.42, 13.47, 3.13], [3.75, 10.94, 4.33], [2.58, 0.93, 9.04], [5.29, 9.34, 1.63], [1.81, 5.37, 6.81], [2.73, 0.19, 11.96], [7.24, 9.43, 9.45], [2.68, 14.54, 14.92], [1.3, 9.11, 7.75], [1.25, 7.74, 10.38], [5.01, 7.04, 8.57], [6.36, 14.4, 0.39], [10.57, 4.91, 13.24], [8.54, 7.93, 13.14], [9.02, 11.22, 10.79], [5.05, 4.15, 4.52], [12.55, 8.25, 12.35], [0.93, 7.99, 3.79], [8.93, 9.72, 7.14], [7.68, 1.77, 5.63], [11.71, 7.11, 4.57], [8.68, 1.67, 8.4], [8.74, 5.63, 9.24]]}}, "density": {"method": "The volume that VASP's r²SCAN+rVV10 gave after the learned potential's quench.", "known_error": "It was about 4% under the measured density in 32 chalcogenide glasses and films.", "g_per_cm3": 5.58}, "thermal_conductivity": {"method": "Calculated by the harmonic theory of Allen and Feldman, in r²SCAN+rVV10 without spin, by our plane-wave PAW DFT code. That relaxed the cell's atoms again at its volume, to 0.003 eV/Å, and found its force constants by perturbation theory, at 300 eV and Γ. They were interpolated to 4×4×4 wavevectors. The long-ranged forces of the Born charges are left out in this cell, where the filled and empty levels at that k-point, which may be a defect's, lie within 0.5 eV, and the levels there are smeared by 0.05 eV. A mode's diffusivity sums its couplings to the others by the heat flux, and we gave that sum's delta function a Gaussian's standard deviation of 0.26 meV, which is four spacings of the lower half of the modes. The modes have Bose–Einstein statistics, and the structure is frozen at every temperature. Anharmonicity, the long free paths of sound waves, any electrons' heat and a film's interfaces are left out.", "known_error": "It usually reads low, and it failed its check on changes. For about 35 chalcogenide glasses and films at room temperature, it gave a median of about 0.75 of the measured value, and 0.6 to 1.15 for eight in ten. Most bulk selenides read about 0.7, as did Ge₂Sb₂Te₅, the best-measured film, while one laboratory's films and two Te-rich glasses mostly read high. It followed the changes among bulk Ge–Ga–Se glasses, but among like tellurides it did worse than assuming none. Other temperatures are unchecked, and many such glasses soften or crystallise below 600 K.", "at_300_k_w_per_m_k": 0.139, "along_x_y_and_z_at_300_k_w_per_m_k": [0.133, 0.149, 0.136], "by_temperature_w_per_m_k": {"100 K": 0.132, "150 K": 0.137, "200 K": 0.138, "250 K": 0.139, "300 K": 0.139, "400 K": 0.14, "500 K": 0.14, "600 K": 0.14}}, "run_times": ["r²SCAN+rVV10 relaxation, perturbation theory and Allen–Feldman sums in our DFT code (103 atoms): 3,353 s on 16 vCPUs (AMD EPYC)."]}